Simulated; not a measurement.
{"formula": "Ag2HgOCl2", "space_group": "Cmc2_1", "property": "electric field gradients and quadrupole couplings", "method": {"name": "r²SCAN", "program": "dft", "known_error": "These runs use's own PAW data, which differ from the ground state's."}, "notes": ["The gradients are for atoms at rest. Vzz is the tensor's principal value of largest size. A coupling is the size of eQVzz/h, for the isotope's tabulated quadrupole moment Q (Stone, IAEA, INDC(NDS)-0833, 2021).", "Spin–orbit coupling is left out, which can move the gradients at and beside Hg. In our tests it moved some heavy elements' by next to nothing, and Bi's in Bi₂Se₃ by over half.", "We haven't compared a gradient at Hg with measurement, so the known error doesn't cover it.", "The remaining notes are on the crystal's structure and ground state.", "r²SCAN puts Cu's and Ag's filled d levels too high, so such a compound's gap is typically 1 to 2 eV too narrow, and can close."], "caution": "Some of these results are doubtful; see the notes after them.", "values": {"sites": {"Ag": {"Vzz_1e21_V_per_m2": -8.17, "asymmetry": 0.31}, "Hg": {"Vzz_1e21_V_per_m2": -59.9, "asymmetry": 0.03, "Vzz_axis": "towards a neighbouring O", "isotope": "201Hg", "quadrupole_coupling_size_MHz": 561, "highest_NQR_line_MHz": 280}, "O": {"Vzz_1e21_V_per_m2": -12.6, "asymmetry": 0.32, "isotope": "17O", "quadrupole_coupling_size_MHz": 7.77, "highest_NQR_line_MHz": 2.29}, "Cl": {"Vzz_1e21_V_per_m2": 6.4, "asymmetry": 0.96, "isotope": "35Cl", "quadrupole_coupling_size_MHz": 12.6, "highest_NQR_line_MHz": 7.23}}}, "structure": {"cell": {"a": 11.243, "b": 7.291, "c": 6.546}, "sites": [["Ag", "8b", 0.1363, 0.0996, 0], ["Hg", "4a", 0, 0.4875, 0.3262], ["O", "4a", 0, 0.3369, 0.0675], ["Cl", "8b", 0.165, 0.219, 0.6182]], "relaxed_in": "r²SCAN", "starting_structure": "a calculated one, made by putting other elements into a structure from the Materials Project or the Crystallography Open Database and relaxing it with the learned potential PET-OMat"}, "ground_state": {"method": "r²SCAN", "program": "dft", "energy_above_hull_meV_per_atom": 34, "magnetic_order": "none"}, "notes_on_the_results": {"notes": ["Among the atoms of Hg, Vzz lies along 2 different directions.", "Where the asymmetry is near 1, Vzz's sign and axis say little."]}, "run_times": {"this_property": ["r²SCAN single point with electric field gradients (12 atoms, 150 k-points): 16 s on 4 vCPUs (Intel Xeon)."]}}